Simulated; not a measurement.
{"formula": "Cu6MgO8", "space_group": "Fm-3m", "property": "band gap", "method": {"name": "HSE06, without phonons or spin–orbit coupling", "program": "dft", "known_error": "In our tests HSE06 and r²SCAN disagreed on which magnets are half-metals, as on Co₂MnSi and Co₂FeSi, and we have no test of one spin's gap against measurement."}, "notes": ["HSE06 exaggerates a metal's splitting of the spins, and can make a half-metal of one that really has no such gap, or no moments.", "The calculation keeps the crystal's symmetry, so it could miss a gap that needs orbitals or charges to order, or atoms to pair.", "The remaining notes are on the crystal's structure and ground state.", "Without a U, r²SCAN can turn an insulating oxide or halide with moments into a metal.", "r²SCAN can give a metal moments that are too large, or that the real one lacks, and can choose the wrong order."], "caution": "The crystal's structure or ground state is in some doubt; see the notes after the results.", "structure": {"cell": {"a": 9}, "sites": [["Cu", "24d", 0, 0.25, 0.25], ["Mg", "4a", 0, 0, 0], ["O", "32f", 0.1411, 0.1411, 0.1411]], "relaxed_in": "r²SCAN", "starting_structure": "a calculated one, made by putting other elements into a structure from the Materials Project or the Crystallography Open Database and relaxing it with the learned potential PET-OMat"}, "values": {"band_gap_eV": 0.0, "gap_of_one_spin_eV": 2.16, "sizes_of_the_largest_moments_within_atomic_spheres_μB": {"Cu": 0.69}}, "ground_state": {"method": "r²SCAN", "program": "dft", "energy_above_hull_meV_per_atom": 16, "band_gap_eV": 0.0, "magnetic_order": "ferrimagnetic", "kind_of_order_is_decided_in_this_method": false}, "notes_on_the_results": {"notes": ["It is a half-metal in HSE06: the minority spin has a gap of 2.16 eV, with the Fermi level about 0.7 eV above the gap's lower edge.", "In r²SCAN it isn't a half-metal.", "The remaining notes are on the crystal's structure and ground state.", "The magnetic order is undecided, since the lowest states are too close to rank with confidence.", "In its magnetic order, a distortion strains the crystal by up to 0.7% and shifts atoms by up to 0.03 Å, which is averaged out in the structure that is given."]}, "run_times": {"this_property": ["HSE06 single point with band energies, 2 runs (15 atoms, 75 k-points, bands at 12 k-points, spin-polarised): 5.8 to 11 min each on 16 vCPUs (AMD EPYC).", "PBEsol+U single point, 2 runs (15 atoms, 16 k-points, spin-polarised): 7 s each on 4 vCPUs (AMD EPYC).", "PBEsol+U search for the lowest filling of the orbitals (15 atoms, 16 k-points, spin-polarised, light settings): 7 s on 4 vCPUs (AMD EPYC).", "Together these used 4.4 vCPU-hours."]}}